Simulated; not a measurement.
{"film": "amorphous In–Ga–Zn oxide (In:Ga:Zn = 3:1:1)", "defect": "one added H", "method": "Plane-wave PAW DFT in VASP 6.6.1, with the potentials In_d, Ga_d_GW, Zn, O and H, at 450 eV, in a periodic amorphous cell of about 72 metal atoms, made self-consistent at the one k-point (¼, ¼, ¼). Each run begins with a rough one in PBEsol, which in a charged cell gives a BRMIX warning, as it starts from neutral atoms. Every run is a single point at a structure that r²SCAN relaxed in our DFT code, in a cell that a learned potential had quenched. A defect's structure is a minimum from a search about one site. It needn't be the lowest there, nor its charge the stable one. The cell has one defect for about 100 O, and a uniform background cancels any charge. Its O are matched to the perfect film's by the least movement, which also names any vacant site, and a distance from the defect is from the nearest of that site and its H. r²SCAN and LAK are meta-GGAs, and HSE06 is a screened hybrid. A shift is a core electron's binding energy, as XPS sees it, less its element's mean in the perfect cell. An initial-state shift has no hole, and is that of the depth of r²SCAN's 1s level, for the metals too. A shift with the hole comes from the cost in total energy of taking an electron from one atom's O 1s, In 3d, Ga 2p or Zn 2p shell and out of the cell, while the valence electrons relax, without spin, and the atoms and the other core electrons are held. That cost less the 1s level's depth is set against its mean over eight O, or two atoms of that metal, drawn at random from the perfect cell, and the difference is added to the initial-state shift. A defect's cell is aligned with the perfect one on the levels of the half of the atoms that lie furthest from the defect. The atoms described are any hydroxyl's O, the nearest metal to any H on metal and, where electrons are trapped, the nearby metal or pair of metals whose spheres gain most s electrons in r²SCAN. Beside an H, those must also match the metals that hold the electrons in our DFT code. If that leaves no O or no metal, the most changed one is added, which is that within 4 Å whose 1s level the defect moves most, up or down. In, Ga and Zn count as bonded to O within 2.65, 2.35 and 2.5 Å, and to H within 2.45, 2.2 and 2.25, and H to O within 1.3.", "film's_making": "The film is modelled by 8 cubic, periodic and stoichiometric cells of 168 atoms, with no surface and no hydrogen of their own. A learned potential cooled each from a melt, at 10 K/ps from 1,900 to 700 K, at no pressure. r²SCAN relaxed the cells to zero pressure, though a cube keeps a shear stress of about 1 GPa, and aged them: it put a vacancy (neutral, and +2) or a proton at each O, or a hydride beside each metal atom, relaxed, undid that and relaxed again, and kept any form that was over 0.04 eV lower with no O–O or metal–metal bond. A wider search can still find lower ones. A sputtered or ALD film isn't made so, and its structure may differ.", "known_errors": "An initial-state shift can have the wrong sign beside a defect: in our first 450 or so defects, r²SCAN's hole added 0.4 to 1.0 eV at a hydroxyl, and took 0.3 to 1.0 eV from a metal with trapped electrons, 0.2 ± 0.1 from a hydride's metal and 0.1 ± 0.2 from an O beside a vacancy. Beside a charged defect that was alone, with no free carriers, the shifts would be roughly 0.2 eV higher for each positive charge and lower for each negative one, which can be 100% of them, and that isn't added. The few drawn atoms leave the zero of the shifts with a hole unsure by about 0.04 eV, or 8% of a shift of 0.5 eV. In five defects' cells, a cutoff of 600 eV or four k-points moved r²SCAN's shifts by at most 0.01 eV, or 2% of their mean size. Between gases, such shifts were within about 5% of those of PySCF with all electrons, though each metal had only two or three gases. No larger cell was tried, and no second code has repeated a film.", "lab_check": "Against hydroxyls' measured O 1s shifts in eight crystalline hydroxides and oxyhydroxides, r²SCAN's were 14% (0.16 eV) off on average, mostly too small, which passes our bar of 25%. LAK's and HSE06's were 12% off. In amorphous InGaZnO₄, ZnGa₂O₄ and ZnAl₂O₄, seven separations of O 1s from a metal's line, less the same in that metal's own oxide, were 92% (0.23 eV) off in r²SCAN, which misses that bar, though the sources themselves scatter by 0.1 to 0.3 eV. The shifts of metal–metal bonds in GaSe and InSe had the right sign and were 33% too small, but are too few for a test. No shift at a vacancy or a hydride was checked.", "series": "XPS shifts: added H atoms in amorphous In–Ga–Zn oxide (In:Ga:Zn = 3:1:1)", "cell": {"name": "cell 2, site 159", "atoms_with_no_defect": "In42 Ga14 Zn14 O98", "side_Å": 12.91, "film's_density_g/cm³": 6.27}, "charge": "−1", "hydrogen_is": "a hydroxyl", "atoms_within_4_Å_of_the_defect_or_described_below,_by_their_numbers_in_this_cell,_xyz_in_Å": "H 168: 0.00 0.00 0.00; O 141: 0.67 0.61 -0.38; O 90: -1.25 -0.70 1.26; In 38: 1.51 1.23 1.63; Zn 65: -0.17 2.47 -0.97; In 30: -2.28 1.17 0.98; O 153: -0.48 2.18 1.60; O 159: -1.93 1.65 -1.08; In 22: 2.54 -0.18 -1.22; Zn 62: -2.26 -0.12 -2.11; In 11: -1.71 -2.57 0.35; O 140: -0.25 -2.87 -1.20; O 103: 3.01 -0.95 0.59; In 34: 0.60 -1.87 -2.92; O 85: -0.91 -0.43 -3.45; In 14: -0.74 -1.37 3.26; O 75: 1.80 0.11 -3.14; O 163: -2.91 -1.75 -1.29; O 88: 0.36 0.52 3.62; O 73: 0.94 -2.52 2.73; O 78: 3.30 1.77 -0.97; O 87: 0.75 2.77 -2.68; Zn 69: 2.63 -2.35 1.81", "about_this_form": ["In r²SCAN this form's highest filled level lies over the conduction edge or within 0.3 eV of it, so in a larger cell the band may take its electrons.", "Its H is bonded as at charge +1, and metals nearby trap the two further electrons. Except in Ga-rich films with no In, such forms nearly always lie over their site's form at +1 in HSE06, even with the Fermi level at the conduction edge."], "atoms": [{"line": "O 1s of atom 141", "is": "a hydroxyl's O", "neighbours_(and_how_many_O_each_metal_has)": "Zn at 2.12 Å (4 O), In at 2.20 Å (5 O), In at 2.27 Å (4 O); H at 0.985 Å", "from_the_defect_Å": 0.99, "in_the_perfect_film": "Zn at 1.99 Å (4 O), In at 2.07 Å (5 O), In at 2.09 Å (5 O)", "moved_from_there_Å": 0.23, "initial-state_shift_in_r²SCAN_eV": 0.87, "of_which_the_change_from_the_perfect_film_eV": 1.41, "shift_with_the_hole_eV": {"r²SCAN": 1.32, "LAK": 1.42, "HSE06": 1.25}}, {"line": "In 3d of atom 38", "is": "a metal with a share of the trapped electrons", "neighbours": "O at 2.21, 2.27, 2.40 and 2.50 Å; nearest metal Zn at 2.63 Å", "from_the_defect_Å": 2.54, "in_the_perfect_film": "O at 2.09, 2.09, 2.14, 2.16 and 2.24 Å; nearest metal Ga at 3.00 Å", "moved_from_there_Å": 1.41, "s_electrons_gained_in_r²SCAN": 0.24, "initial-state_shift_in_r²SCAN_eV": 0.52, "of_which_the_change_from_the_perfect_film_eV": 0.44, "shift_with_the_hole_eV": {"r²SCAN": -0.45, "LAK": -0.44, "HSE06": -0.62}}], "other_atoms_within_4_Å": {"columns": "the atom (and its neighbours), its distance from the defect in Å, its initial-state shift in r²SCAN, and the change in that from the perfect film, in eV", "rows": ["O 90 (In3, was In4) 1.91 -0.11 -0.38", "Zn 65 (4 O) 2.66 0.13 0.28", "In 30 (5 O) 2.74 -0.11 -0.08", "O 153 (In2Ga) 2.75 -0.02 0.01", "O 159 (In2Zn2) 2.76 0.18 0.12", "In 22 (5 O) 2.83 -0.23 -0.06", "Zn 62 (4 O) 3.09 -0.01 0.06", "In 11 (6 O) 3.11 -0.21 -0.20", "O 140 (In4) 3.12 -0.07 0.03", "O 103 (In2Zn, was In2Zn2) 3.21 -0.59 -0.90", "In 34 (6 O) 3.52 -0.29 -0.01", "O 85 (In3Zn) 3.59 -0.12 -0.02", "In 14 (6 O) 3.61 -0.10 -0.19", "O 75 (In3Ga) 3.62 0.12 0.26", "O 163 (In3Zn) 3.63 -0.31 0.02", "O 88 (In2GaZn) 3.67 0.10 -0.14", "O 73 (In2GaZn) 3.83 -0.68 -0.15", "O 78 (In2Zn2) 3.87 -0.17 0.08", "O 87 (In3Zn) 3.93 -0.10 0.10", "Zn 69 (5 O) 3.97 -0.78 -0.35"]}, "initial-state_shifts_in_r²SCAN_of_the_cell's_97_O_other_than_a_hydroxyl's": {"mean_change_from_the_perfect_film_of_the_12_within_4_Å_eV": -0.08, "greatest_eV": {"here": 0.96, "at_the_same_sites_in_the_perfect_film": 0.88}, "number_over_+0.8_eV": {"here": 1, "at_the_same_sites_in_the_perfect_film": 1}}, "rough_addition_to_the_shifts_beside_the_defect_if_it_were_alone,_with_no_background_or_free_carriers,_as_a_point_charge_in_the_film's_calculated_static_permittivity_eV": -0.19, "mean_seconds_for_one_hole_on_16_vCPUs,_with_the_last_two_starting_from_r²SCAN's_orbitals": {"the start in PBEsol": 282, "r²SCAN": 492, "LAK": 633, "HSE06": 2766}, "run_times": ["r²SCAN ground state, with core levels and field gradients, in VASP, 2 runs (168 to 169 atoms): 606 to 664 s each on 16 vCPUs (AMD EPYC, Intel Xeon).", "single points with a core hole in r²SCAN, then LAK, then HSE06, in VASP, 2 runs (169 atoms): 4,029 to 4,322 s each on 16 vCPUs (AMD EPYC).", "LAK ground state, with core levels and field gradients, in VASP (169 atoms): 637 s on 16 vCPUs (Intel Xeon).", "HSE06 ground state, with core levels and field gradients, in VASP (169 atoms): 3,210 s on 16 vCPUs (AMD EPYC)."]}